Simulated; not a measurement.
{"property": "capture of carriers at a defect's level", "host": "α-Al₂O₃", "formula": "Al2O3", "space_group": "R-3c", "defect": "Zn on a site of Al next to a vacancy of Al", "symbol": "Zn_Al–v_Al", "level": "(+2/+1)", "series": ["Capture at the levels of Zn_Al–v_Al in α-Al₂O₃", "Capture at the (+2/+1) level of Zn_Al in α-Al₂O₃, alone and with a neighbouring defect", "Capture at the (+2/+1) level of v_Al in α-Al₂O₃, alone and with a neighbouring defect"], "method": "Every value is calculated by DFT, and not measured, in our plane-wave PAW DFT code. Each is under its method's name: the screened hybrid HSE06; DD-r²SCAN, which is r²SCAN with a share of 1/ε∞ = 0.322 of unscreened exact exchange; the middle-range hybrid HISS; or plain r²SCAN, whose gap is too narrow. The cell has 190 sites, on r²SCAN's lattice, with one mean-value k-point and smooth cutoffs centred on 510 eV (HSE06 and HISS) and 540 eV (DD-r²SCAN and r²SCAN). Each charge's start came from a search of many sites, shapes and spins in r²SCAN and HSE06, on an earlier build. HSE06 relaxed those starts. To find two states that a downhill path joins, one charge's structure is then given the other charge and relaxed. Each method relaxed both states at those spins, and followed each along the line through the minima, with closed shells kept unpolarised. Lower electronic states were searched for at both minima's structures, and not at the other points. The points take a looser SCF tolerance than the default, which moved a test's energy by under 0.2 meV. Where the carrier leaves its orbital on the defect, the difference of the two curves is extended as a straight line. Levels have Kumagai and Oba's correction (Phys. Rev. B 89, 195205), and count from that method's own band edges. The ions beyond the cell are added, as a second vibration that a point charge displaces, to the relaxation energies, Huang–Rhys factors, light, barriers and cross-sections. Cross-sections follow Alkauskas, Yan and Van de Walle (Phys. Rev. B 90, 075202), on each method's anharmonic curves. All take HSE06's electron–phonon coupling with the bands within 26 meV of the edge, uncorrected for the cell's charge, and a point charge's Sommerfeld factor at HSE06's harmonic mean mass. That analysis is by our own code. There is no spin–orbit coupling, dispersion term, vibrational entropy or narrowing of the gap by vibrations.", "lab_check": {"result": "This kind missed most of the marks that were set before it was compared with measurements. Only its levels passed. The figures are HSE06's, mostly for Si, Ge and GaN, and no gate oxide or silicon nitride was checked.", "levels": "Passed in HSE06 and DD-r²SCAN, and missed in the other two. 55 of 57 were found, and missed by 0.13 eV on average (10% of the gap), and by up to 0.67. DD-r²SCAN's missed by 0.13, HISS's by 0.18 and r²SCAN's by 0.28. Differences within a host missed by 0.14 eV, which is 90% of their mean size, though those over 0.2 eV had the right sign in 93% of pairs. The only three in oxides (Ga₂O₃ and ZnO) were all about 0.4 eV too shallow (34 to 71% of their depth). HSE06's gaps of GaN and AlN are 8% too narrow, and the other hybrids' 5 to 16% too wide. Oxides' gaps may be further off.", "relaxation_energies": "Missed. 20 were too large by 0.17 eV on average (53% of the measured mean), as an offset and not a factor, and the other hybrids' were larger still. In GaN about 0.07 eV of that comes from how the measured ones are defined. Changes within a host were good to 28%, and those over 0.1 eV had the right sign in 96% of pairs. Ten phonon energies were 37% too low, largely as they leave out the ions beyond the cell.", "light": "Missed. All 16 energies were too low, by 0.45 eV on average (17%; DD-r²SCAN's missed by 12% and HISS's by 11%) and by up to 1.3 in ZnO, though changes over 0.2 eV within a host all had the right sign. Ten widths in GaN were within 11% on average, but their order was unreliable.", "cross_sections": "Missed badly. 30 of 44 got a value. The 16 that release under three times their relaxation energy were off by a median factor of 10, and by up to 10⁵. The other 14 were off by a median factor of about 6,000, and by up to 10¹⁰ or more, nearly all too low, as were all 7 at attractive centres.", "barriers": "Missed. The cross-sections' own had a value for only 11, which missed by 0.02 eV on average, or as much as their size. Of the 16 classical barriers on the curves, 8 were under 0.1 eV, and the rest were 0.12 to 2.3 eV. So a high barrier or a small cross-section here doesn't show that the real capture is slow."}, "known_error": "A random sample, of 69 levels of 25 defects, was repeated in HSE06 in a cell about twice as large, at one k-point. In gaps over 2 eV the levels moved by 0.3% of the gap on average, the relaxation energies by 1.5% of their mean and the barriers by 5% of theirs. In narrower gaps those were 1.3%, 7% and 27%, the last mostly in a few cases. Cross-sections typically moved under twofold, but at worst by over 10⁵ (in Ge). By the later, fuller set of those repeats, about one in nine distances between the minima, and one in seven Huang–Rhys factors, moved by 10% or more. Searching 26 crossings in all coordinates changed their barriers by about 20% of their mean, and lowered 5 by over 0.1 eV. In a small cell, VASP's HSE06 repeated 172 sums of the two relaxation energies to 0.3% of their mean in the wider gaps, and to 0.5% in the narrower. In one more it ended in another electronic state, and was 55% higher. A barrier that rests on an extended curve is rough. Searching 61 defects again, with three times the random moves, found a lower state at 7 of their 183 stable charges (4%).", "definitions": "Q is the mass-weighted distance along the straight line from the higher charge's minimum (x = 0) to the lower's (x = 1). A charge's relaxation energy is its energy at the other's structure above its own minimum. Its phonon energy is from the cell's curvature along Q about that minimum, and its Huang–Rhys factor counts the phonons in its relaxation. A barrier on the curves is the least classical energy at which the two states meet, with the carrier at its band's edge. Tunnelling or a crossing off the line can make a real activation energy far lower, and a repulsive centre's field adds to it. Marcus's is (released − λ)²/4λ, for the mean relaxation energy λ, where the two are within twofold. A capture is inverted if it releases more than the final charge's relaxation energy. Light's energies are vertical ones, between the level and that band's edge. They're given where they lie in the gap and both charges keep the carrier on the defect, and don't show that it glows. A width is at half height, for a Gaussian. It takes one vibration along the line for all those in the cell, and so is narrower than they would give wherever soft and stiff ones both take part. A cross-section is for direct capture by many phonons alone, into one final structure, and is the coefficient over √(3kT/m), with the density-of-states mass. It leaves out capture through excited or hydrogen-like states, other vibrations, Auger capture and light, so a real one can be far larger. The carrier is taken to be in its band, though many oxides trap holes by themselves. A host's atom between the sites, with an empty site beside it, has sometimes just swung aside by about 1 Å, with its bonds whole. A small v is a vacancy.", "notes_with_values_in_HSE06_unless_they_name_another_method": ["Some of these results are doubtful; see the notes after them."], "band_gap_eV": {"HSE06": 8.11, "DD-r²SCAN": 10.15, "HISS": 9.45, "r²SCAN": 7.15}, "level_above_valence_band_eV": {"HSE06": 0.4, "DD-r²SCAN": 1.46, "HISS": 0.91, "r²SCAN": -0.06}, "distance_between_the_minima_u½Å": {"HSE06": 1.56, "DD-r²SCAN": 1.7, "HISS": 1.7, "r²SCAN": 1.03}, "longest_move_of_an_atom_Å": {"HSE06": 0.16, "DD-r²SCAN": 0.2, "HISS": 0.2, "r²SCAN": 0.09}, "part_of_each_relaxation_energy_from_ions_beyond_the_cell_eV": 0.39, "states": [{"charge": 2, "net_spin_μB": 6, "structure_in_HSE06": "One Zn lies on a 6-fold site of Al, with 5 O at 1.90 to 2.23 Å. A 6-fold site of Al is empty, 3.68 Å from the Zn.", "relaxation_is_a_rough_one_from_an_extended_curve_in": "r²SCAN", "relaxation_energy_eV": {"HSE06": 0.88, "DD-r²SCAN": 1.53, "HISS": 1.35, "r²SCAN": 0.59}, "phonon_energy_meV": {"HSE06": 54, "DD-r²SCAN": 58, "HISS": 58, "r²SCAN": 44}, "Huang_Rhys_factor": {"HSE06": 13.0, "DD-r²SCAN": 23.0, "HISS": 20.0, "r²SCAN": 8.1}}, {"charge": 1, "net_spin_μB": 5, "structure_in_HSE06": "One Zn lies on a 6-fold site of Al, with 5 O at 1.90 to 2.23 Å. A 6-fold site of Al is empty, 3.68 Å from the Zn.", "relaxation_energy_eV": {"HSE06": 1.1, "DD-r²SCAN": 1.54, "HISS": 1.55, "r²SCAN": 0.57}, "phonon_energy_meV": {"HSE06": 58, "DD-r²SCAN": 62, "HISS": 62, "r²SCAN": 43}, "Huang_Rhys_factor": {"HSE06": 16.0, "DD-r²SCAN": 22.0, "HISS": 22.0, "r²SCAN": 7.7}}], "electron_capture": {"reaction": "Zn_Al–v_Al(+2) + e⁻ → Zn_Al–v_Al(+1)", "centre": "attractive", "energy_released_eV": {"HSE06": 7.71, "DD-r²SCAN": 8.69, "HISS": 8.54, "r²SCAN": 7.21}, "barrier_rests_on_an_extended_curve_in": "DD-r²SCAN, HISS and r²SCAN", "barrier_on_the_curves_eV": {"HSE06": "not found, as the level stops moving", "DD-r²SCAN": "over 2.5", "HISS": "over 2.5", "r²SCAN": "over 2.5"}, "Marcus's_barrier_eV": {"HSE06": "over 2.5", "DD-r²SCAN": "over 2.5", "HISS": "over 2.5", "r²SCAN": "over 2.5"}, "emitted_light_eV": {"HSE06": 6.61, "DD-r²SCAN": 7.15, "HISS": 6.98, "r²SCAN": 6.64}, "its_width_at_0_K_eV": {"HSE06": 0.56, "DD-r²SCAN": 0.7, "HISS": 0.71, "r²SCAN": 0.51}, "doubts_on_the_cross_section": "An attractive centre often captures much faster through its hydrogen-like states.", "direct_multiphonon_cross_section_at_300_K_cm²": {"DD-r²SCAN": "under 1e-24", "HISS": "under 1e-24"}, "in_HSE06": {"coupling_eV_per_u½Å": 0.016, "coupling_taken_at": "Zn_Al–v_Al(+2)", "Sommerfeld_factor_at_300_K": 20.0}}, "hole_capture": {"reaction": "Zn_Al–v_Al(+1) + h⁺ → Zn_Al–v_Al(+2)", "centre": "repulsive", "energy_released_eV": {"HSE06": 0.4, "DD-r²SCAN": 1.46, "HISS": 0.91, "r²SCAN": -0.06}, "barrier_rests_on_an_extended_curve_in": "HSE06 and HISS", "barrier_on_the_curves_eV": {"DD-r²SCAN": 0.0, "HISS": 0.07}, "Marcus's_barrier_eV": {"HSE06": 0.09, "DD-r²SCAN": 0.0, "HISS": 0.05, "r²SCAN": 0.18}, "absorbed_light_that_frees_the_carrier_eV": {"HSE06": 1.5, "DD-r²SCAN": 3.0, "HISS": 2.46, "r²SCAN": 0.51}, "direct_multiphonon_cross_section_at_300_K_cm²": {"HSE06": 1.1e-19, "DD-r²SCAN": 9.2e-18, "HISS": 1.2e-18}, "its_range_among_the_hybrids_in_decades": 1.9, "in_HSE06": {"coupling_eV_per_u½Å": 0.033, "coupling_taken_at": "Zn_Al–v_Al(+2)", "Sommerfeld_factor_at_300_K": 0.0013, "coefficient_at_300_K_cm³_per_s": 9e-13, "cross_section_cm²": {"150 K": 7.7e-21, "450 K": 5.5e-19}, "its_activation_energy_near_300_K_eV": 0.1}}, "agreement_between_methods": {"the_level_lies": {"in the gap's lower half": "HSE06, DD-r²SCAN and HISS", "outside the gap": "r²SCAN"}, "the_lower_barrier_on_the_curves_is": {"the hole's": "DD-r²SCAN, HISS and r²SCAN"}, "the_electron's_capture_is": {"inverted": "HSE06, DD-r²SCAN, HISS and r²SCAN"}, "the_hole's_capture_is": {"not inverted": "HSE06, DD-r²SCAN, HISS and r²SCAN"}, "range_of_λ_among_the_hybrids_as_percent_of_its_mean": 41}, "atoms_in_HSE06": {"orbital_that_takes_the_carrier": "By Löwdin's projections at x = 0.5 and one k-point, which can make like atoms differ, it has 55% on O8 (mostly p) and 13% on O13 (mostly p), and 5% on the half of the atoms that is furthest from the defect.", "bonds_and_near_distances_that_change_most_Å_from_+2_to_+1": ["Al1–O8 1.994 → 1.852", "O12–Al2 1.919 → 2.061", "Al2–O8 1.902 → 1.783", "Al3–O14 1.869 → 1.963", "O1–O7 2.471 → 2.560", "O6–O7 4.082 → 4.168", "O1–O8 3.815 → 3.732", "O13–Al4 2.031 → 1.951", "Al3–O8 1.897 → 1.817"], "shortest_distances_between_a_vacancy's_neighbours_Å": ["O–O 2.47 → 2.56 (2.73 in the perfect crystal)", "O–O 2.68 → 2.63 (2.53 in the perfect crystal)", "O–O 2.66 → 2.67 (2.62 in the perfect crystal)", "O–O 2.72 → 2.67 (2.53 in the perfect crystal)", "O–O 2.68 → 2.74 (2.53 in the perfect crystal)", "O–O 2.84 → 2.80 (2.62 in the perfect crystal)"], "columns": "atom | place at x = 0, in Å from the defect's middle | move to x = 1, in Å | moments at x = 0 and 1, in μB | Bader charges likewise", "nearest_atoms": ["Zn1 | 1.21 -0.70 1.20 | 0.00 0.00 0.00 | 0.01 0.01 | 1.37 1.37", "O1 | -0.47 -0.82 -0.69 | 0.02 0.00 0.05 | 0.96 0.90 | -0.85 -0.89", "O2 | 2.99 -0.79 1.85 | 0.00 0.00 0.00 | 0.00 0.00 | -1.63 -1.63", "O3 | 0.14 -2.16 1.82 | 0.00 0.00 0.01 | 0.01 0.01 | -1.62 -1.63", "O4 | 0.36 0.94 1.78 | 0.00 0.00 0.00 | 0.03 0.03 | -1.61 -1.61", "O5 | -3.06 0.59 -0.34 | -0.03 -0.02 0.01 | 0.75 0.73 | -1.03 -1.04", "O6 | -0.39 2.38 -0.34 | 0.01 0.01 0.00 | 0.74 0.73 | -1.04 -1.05", "O7 | -1.98 -0.60 -2.64 | -0.04 -0.06 -0.03 | 0.71 0.72 | -1.08 -1.06", "O8 | -1.94 2.08 -2.70 | 0.01 -0.10 0.07 | 0.73 0.05 | -1.06 -1.66", "O9 | 1.92 -1.97 -0.41 | 0.01 0.00 0.00 | 0.01 0.01 | -1.66 -1.67", "O10 | 0.38 0.65 -2.74 | 0.00 -0.01 0.02 | 0.73 0.75 | -1.05 -1.03", "O11 | 1.85 0.64 -0.46 | 0.01 0.00 0.01 | 0.03 0.03 | -1.66 -1.66", "Al1 | -1.19 0.70 -3.93 | -0.04 0.07 0.09 | 0.03 0.02 | 2.59 2.59", "Al2 | -1.22 3.51 -1.68 | -0.04 -0.14 -0.07 | 0.03 0.01 | 2.59 2.59", "Al3 | -3.70 2.07 -3.42 | 0.11 0.00 0.04 | 0.01 0.00 | 2.59 2.59", "O12 | -0.46 4.68 -0.36 | -0.01 -0.01 0.00 | 0.13 0.14 | -1.63 -1.61", "O13 | -2.83 3.31 -4.65 | -0.04 0.03 -0.07 | 0.14 0.00 | -1.62 -1.72", "O14 | -5.05 2.05 -4.70 | 0.01 0.01 0.01 | 0.00 0.00 | -1.73 -1.72", "Al4 | -3.59 2.05 -6.05 | 0.00 0.03 0.03 | 0.00 0.00 | 2.59 2.59"]}, "curves_in_HSE06": {"columns": "x | Q in u½Å | the cell's energy in eV above its own minimum, of Zn_Al–v_Al(+2) | of Zn_Al–v_Al(+1). Brackets mark a point that the curve leaves out, as one charge's electrons are changing their state there or before it, and a dash one that wasn't obtained.", "points": ["-1.69 | -2.64 | 2.605 | –", "-1.25 | -1.95 | 1.405 | –", "-0.83 | -1.29 | 0.606 | (1.678)", "-0.41 | -0.64 | 0.148 | 1.100", "0.00 | 0.00 | 0.000 | 0.705", "0.25 | 0.39 | 0.053 | 0.456", "0.50 | 0.78 | 0.202 | 0.221", "0.75 | 1.17 | (0.396) | 0.058", "1.00 | 1.56 | (0.488) | 0.000", "1.39 | 2.17 | (0.636) | 0.155", "1.76 | 2.75 | (1.071) | 0.612", "2.14 | 3.34 | (1.846) | 1.411", "2.53 | 3.95 | (3.022) | 2.612"]}, "host_crystal": {"primitive_cell_Å": ["-4.7596 0.0000 0.0000", "2.3798 -4.1219 0.0000", "-2.3798 1.3740 4.3321"], "supercell_matrix": [[-2, -3, -1], [0, 2, -1], [3, 0, -1]], "nearest_image_Å": 12.7, "means_over_directions_in_r²SCAN": {"optical_permittivity": 3.1, "static_permittivity": 10.1, "mean_longitudinal_optical_phonon_meV": 108}, "masses_of_one_band_and_valley_in_HSE06": {"electron": {"density_of_states": 0.38, "harmonic_mean": 0.38}, "hole": {"density_of_states": 2.1, "harmonic_mean": 0.9}}}, "notes_on_the_results": {"notes_with_values_in_HSE06_unless_they_name_another_method": ["The search for starts, in HSE06 or r²SCAN, met a state well under its own lowest Zn_Al–v_Al(+2), at this charge or another, in which the host had rearranged further or another defect had formed. That state wasn't taken as a start.", "In the search for starts Zn_Al–v_Al(+2) had another spin within 0.1 eV, so its spin is undecided.", "The search for starts, in HSE06 or r²SCAN, met a state well under its own lowest Zn_Al–v_Al(+1), at this charge or another, in which the host had rearranged further or another defect had formed. That state wasn't taken as a start.", "In HSE06 the level stops moving along the line before it reaches the conduction band. An excited state, which an extended curve may follow, or other motions could still take it there, so this doesn't show that electrons are captured slowly.", "In HSE06 the carrier moves to other atoms on the way to the conduction band, and the curves follow it. Its first orbital might still reach the band.", "In HSE06 and HISS the carrier changes its orbital on the defect between the minima. The curves keep to one orbital, so barriers beyond that change are less sure.", "In r²SCAN an atom ended over 0.25 Å from its start, so the values are for another structure than HSE06's.", "In r²SCAN the level lies outside the gap, so one of the two charges would give up its carrier to a band.", "In r²SCAN the carrier moves to other atoms on the way to the conduction band, and the curves follow it. Its first orbital might give a lower barrier."]}, "run_times": ["HSE06 relaxation and search for lower electronic states in our DFT code, 3 runs (189 atoms): 24 to 41 s each on one H100.", "HSE06 in our DFT code: both charges' relaxations, the points of both curves, and the searches for lower electronic states (189 atoms): 233 s on one H100.", "HSE06 relaxation of the perfect supercell, and band edges in the primitive cell, in our DFT code (190 atoms): 22 s on one H200.", "HSE06 electron–phonon couplings with the band edges in our DFT code (189 atoms): 146 s on one H100.", "DD-r²SCAN in our DFT code: both charges' relaxations, the points of both curves, and the searches for lower electronic states (189 atoms): 307 s on one H100.", "DD-r²SCAN relaxation of the perfect supercell, and band edges in the primitive cell, in our DFT code (190 atoms): 14 s on one H200.", "HISS in our DFT code: both charges' relaxations, the points of both curves, and the searches for lower electronic states (189 atoms): 294 s on one H100.", "HISS relaxation of the perfect supercell, and band edges in the primitive cell, in our DFT code (190 atoms): 28 s on one H200.", "r²SCAN in our DFT code: both charges' relaxations, the points of both curves, and the searches for lower electronic states (189 atoms): 1,059 s on 32 vCPUs (AMD EPYC 9755).", "r²SCAN relaxation of the perfect supercell, and band edges in the primitive cell, in our DFT code (190 atoms): 12 s on 32 vCPUs (AMD EPYC)."]}